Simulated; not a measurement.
{"formula": "BaSrLaBiO6", "space_group": "Pc", "property": "band gap under pressure", "method": {"name": "r²SCAN, from cells of slightly less and more volume with the shape and atoms relaxed, at 0 K", "program": "dft", "known_error": "In our tests of r²SCAN on nine mostly stiff crystals without moments, the gap's dE/d ln V was on average 1.0 eV from the measured one and its dE/dP 7 meV per GPa, though a soft crystal's error per GPa can be many times that."}, "notes": ["The slopes leave out spin–orbit coupling, which can change them.", "The remaining notes are on the crystal's structure and ground state.", "The gap in r²SCAN is typically 20 to 30% too narrow, by our tests."], "values": {"gap_slope_with_pressure_meV_per_GPa": 59.8, "gap_slope_with_log_volume_eV": -6.41, "least_direct_gap_slope_with_log_volume_eV": -6.17, "hydrostatic_bulk_modulus_GPa": 107}, "structure": {"cell": {"a": 6.045, "b": 6.257, "c": 10.532, "beta": 124.62}, "sites": [["Ba", "2a", 0, 0.2166, 0], ["Sr", "2a", 0.2602, 0.2383, 0.7494], ["La", "2a", 0.5291, 0.3094, 0.4981], ["Bi", "2a", 0.7621, 0.2486, 0.2526], ["O", "2a", 0.1256, 0.2111, 0.4774], ["O", "2a", 0.4427, 0.3119, 0.0219], ["O", "2a", 0.5385, 0.0762, 0.3159], ["O", "2a", 0.6251, 0.4918, 0.8207], ["O", "2a", 0.8494, 0.0417, 0.6842], ["O", "2a", 0.9787, 0.456, 0.2049]], "relaxed_in": "r²SCAN", "starting_structure": "a calculated one from the Alexandria database"}, "ground_state": {"method": "r²SCAN", "program": "dft", "energy_above_hull_meV_per_atom": 24, "band_gap_eV": 2.74, "band_gap_with_spin_orbit_eV": 2.77, "magnetic_order": "none"}, "notes_on_the_results": {"notes": ["With 2% less and more volume (steps of 0.02 in ln V), and the shape and atoms relaxed, the pressure changes by +2.25 and −2.04 GPa, which is a bulk modulus of 107 GPa. Each 1% of volume changes a by 0.31%, b by 0.27% and c by 0.32%, and the angles too.", "The r²SCAN gap changes by +128 meV when squeezed and by −129 meV when stretched, so dE/d ln V is −6.41 eV and dE/dP is 59.8 meV per GPa.", "The least direct gap changes by +123 meV when squeezed and by −124 meV when stretched, so its dE/d ln V is −6.17 eV and its dE/dP is 57.6 meV per GPa.", "The remaining notes are on the crystal's structure and ground state.", "Another structure of this formula, one from the Materials Project in space group P-1, lies 13 meV per atom below the crystal."]}, "run_times": {"this_property": ["r²SCAN relaxation in a fixed cell, 7 runs (20 atoms, 120 k-points): from 20 s (4 steps) to 44 s (5 steps) on 16 vCPUs, summing to 3.4 min.", "r²SCAN single point with band energies, 3 runs (20 atoms, 36 k-points, bands at 50 k-points): 8 to 17 s each on 16 vCPUs, summing to 34 s.", "Together these used 64 vCPU-minutes."]}}